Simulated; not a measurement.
{"formula": "Sr2ScPd7P3", "space_group": "I-4m2", "property": "electric field gradients and quadrupole couplings", "method": {"name": "r²SCAN", "program": "dft", "known_error": "In our tests on 74 crystals, 83 quadrupole couplings of various elements lay typically 10% from the measured ones, and within 25% four times in five, though small ones can be far off."}, "notes": ["The gradients are for atoms at rest. Vzz is the tensor's principal value of largest size. A coupling is the size of eQVzz/h, for the isotope's tabulated quadrupole moment Q (Stone, IAEA, INDC(NDS)-0833, 2021). A site's number counts its element's sites in the structure's order."], "caution": "Some of these results are doubtful; see the notes after them.", "values": {"sites": {"Sr": {"Vzz_1e21_V_per_m2": 2.62, "asymmetry": 0.16, "isotope": "87Sr", "quadrupole_coupling_size_MHz": 19.3, "highest_NQR_line_MHz": 3.21}, "Sc": {"Vzz_1e21_V_per_m2": 0.58, "asymmetry": 0.0, "Vzz_axis": "along c", "isotope": "45Sc", "quadrupole_coupling_size_MHz": 3.1, "highest_NQR_line_MHz": 0.664}, "Pd1": {"Vzz_1e21_V_per_m2": null}, "Pd2": {"Vzz_1e21_V_per_m2": null}, "Pd3": {"Vzz_1e21_V_per_m2": null}, "Pd4": {"Vzz_1e21_V_per_m2": null}, "P1": {"Vzz_1e21_V_per_m2": 0.8, "asymmetry": 0.0}, "P2": {"Vzz_1e21_V_per_m2": 1.34, "asymmetry": 0.64}}}, "structure": {"cell": {"a": 4.159, "c": 26.859}, "sites": [["Sr", "4e", 0, 0, 0.1648], ["Sc", "2a", 0, 0, 0], ["Pd", "2b", 0, 0, 0.5], ["Pd", "4e", 0, 0, 0.2916], ["Pd", "4f", 0, 0.5, 0.0701], ["Pd", "4f", 0, 0.5, 0.5712], ["P", "2c", 0, 0.5, 0.25], ["P", "4e", 0, 0, 0.3815]], "relaxed_in": "r²SCAN", "starting_structure": "a calculated one, made by putting other elements into a structure from the Materials Project or the Crystallography Open Database and relaxing it with the learned potential PET-OMat"}, "ground_state": {"method": "r²SCAN", "program": "dft", "energy_above_hull_meV_per_atom": 15, "magnetic_order": "none"}, "notes_on_the_results": {"notes": ["In 10²¹ V/m², Vzz comes out as −1.82 (asymmetry 0.00) at Pd1, +12.6 (asymmetry 0.57) at Pd2, −4.04 (asymmetry 0.62) at Pd3 and −4.25 (asymmetry 0.03) at Pd4. That isn't given as a value, since it's what is left of large parts that cancel, on which our codes have disagreed.", "At Sr, P1 and P2, a coarser mesh of k-points may change the gradient by up to a quarter, or by 0.04 × 10²¹ V/m² where it is small."]}, "run_times": {"this_property": ["r²SCAN single point with electric field gradients (13 atoms, 1,125 k-points): 27 s on 16 vCPUs (AMD EPYC).", "r²SCAN single point with electric field gradients (13 atoms, 400 k-points): 44 s on 4 vCPUs (AMD EPYC).", "Together these used 10 vCPU-minutes."]}}